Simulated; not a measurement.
{"formula": "BaRh3Ga2", "space_group": "P6/mmm", "property": "phonon-limited electrical resistivity", "method": {"name": "Harmonic phonons and their coupling to the electrons by linear response in r²SCAN, without spin–orbit coupling, and then the Boltzmann equation, whose result our own script scales to the converged plasma energy", "program": "dft", "known_error": "In our tests it gave 0.35 to 1.6 times the measured resistivities of 37 compounds, and typically 0.85 times."}, "notes": ["The mesh of phonons stands for a supercell 11 Å wide. The electrons' smearing of 0.4 eV, with which the phonons were calculated, can hide a weak charge-density wave. For the sums over the Fermi surface, the phonons and their coupling were interpolated onto a much denser mesh.", "The resistivity that is given without an axis is the inverse of the conductivity's mean over directions, the mean free path is a mean too, and the plasma energy a root mean square.", "In our tests on 20 superconductors, λ in r²SCAN was typically 1.5 times the value inferred from experiment."], "values": {"resistivity_300K_microohm_cm": 13, "resistivity_by_axis_300K_microohm_cm": {"a": 32, "c": 5.9}, "resistivity_rise_300K_percent_per_K": 0.35, "resistivity_77K_microohm_cm": 2.5, "resistivity_of_8nm_wire_along_best_of_three_axes_300K_microohm_cm": 9.2, "current_weighted_mean_free_path_300K_nm": 10, "drude_lifetime_300K_fs": 14, "electronic_thermal_conductivity_by_wiedemann_franz_300K_W_per_m_K": 57, "plasma_energy_eV": 5.2, "plasma_energy_by_axis_eV": {"a": 3.6, "c": 7.5}, "root_mean_square_fermi_speed_1e6_m_per_s": 0.7, "states_of_both_spins_at_fermi_level_per_eV_per_atom": 0.39, "electron_phonon_coupling_lambda": 0.36, "transport_electron_phonon_coupling": 0.31, "phonon_energy_below_which_half_of_the_transport_coupling_lies_meV": 11, "phonon_energy_below_which_half_of_the_resistivity_at_77K_lies_meV": 10}, "structure": {"cell": {"a": 5.811, "c": 3.755}, "sites": [["Ba", "1a", 0, 0, 0], ["Rh", "3g", 0.5, 0, 0.5], ["Ga", "2c", "1/3", "2/3", 0]], "relaxed_in": "r²SCAN", "starting_structure": "a calculated one from the Alexandria database"}, "ground_state": {"method": "r²SCAN", "program": "dft", "energy_above_hull_meV_per_atom": 0, "magnetic_order": "none"}, "notes_on_the_results": {"notes": ["In μΩ cm, the resistivity is 1207 times the transport coupling, λ_tr, over the square of the plasma energy in eV, times 0.97 for how fully 300 K excites the phonons, and times 0.95 for the rest: the current favours the states that scatter least, and the bands change within kT of the Fermi level. The rise with temperature and the value at 77 K are by Ziman's formula, which at 77 K lay 10 to 80% above the full Boltzmann equation in our tests.", "The wire is a square one along c, the best of three directions at right angles, whose walls scatter every electron diffusely. Wires in other directions may differ: in our two tests on cubic metals, they gave up to 7% more in NiAl, and about twice as much in ReO₃.", "The mean free path isn't scaled to the converged plasma energy, and its convergence with the mesh for the Fermi surface wasn't checked. With an eighth of the points on the mesh for the Fermi surface, the resistivity comes out 2% higher, and changes by up to 2% along single directions, and the wire's differs by 1%. The full mesh's density of states is within 3% of the converged one. The phonons' own mesh wasn't refined. At q = (0, 0, 0.5) and q = (0.5, 0, 0.5) in the reciprocal axes of the cell that is given, where a distortion would double the primitive cell, the phonons are merely interpolated, so an instability there could be missed."]}, "run_times": {"this_property": ["r²SCAN single point, 2 runs (6 atoms): 5 s (96 k-points) and 10 s (1,053 k-points) on 4 vCPUs (Intel Xeon).", "r²SCAN relaxation (6 atoms, 490 k-points, 4 steps): 19 s on 4 vCPUs (Intel Xeon).", "r²SCAN relaxation (6 atoms, 1,053 k-points, 4 steps): 11 s on 16 vCPUs (Intel Xeon).", "r²SCAN DFPT electron–phonon coupling with its ground state, Boltzmann resistivity and Eliashberg equations (6 atoms, 324 k-points, 12-point q-mesh, 6,144-point fine k- and q-mesh): 17 min on 16 vCPUs (Intel Xeon).", "Together these used 4.6 vCPU-hours."]}}